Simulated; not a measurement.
{"fragment": "BH3", "formula": "BH3", "face": "Mo(111)", "about": "Part of a network of reactions for the thermal atomic layer deposition of Mo on itself. The slab was cut from the crystal at rev-vdW-DF2's lattice (a = 3.149 Å), and is 9.7 Å thick, with its lowest 50% of atoms held. In rev-vdW-DF2 its surface energy is 8% above that of the lowest face that was tried, (110). In rev-vdW-DF2's tests of this slab with Cl, CO and an adatom, a finer k-mesh than the energies' moved an energy of adsorption by up to 0.03 eV (1.5%), a wider cell (where the site was the same) by 0.010 eV (0.6%), and more held layers by 0.06 eV (3.7%), where the percentages are of those energies' mean size.", "method": "Plane-wave PAW DFT. rev-vdW-DF2 made the structures and vibrations, from starts that learned potentials proposed, and r²SCAN+rVV10, optB88-vdW and RPBE are single points on those structures. optB88-vdW is close kin to rev-vdW-DF2, so their agreement shows little, and RPBE has no dispersion, so it binds large fragments too weakly. A star marks what is adsorbed. Each fragment is alone in its cell on a clean face, where a film that grows is crowded and rough. Energies are electronic, with no zero-point energy unless they say so. The slab is Mo84, with its lowest 42 atoms held, in a cell of 1.20 nm² by 25 Å, with a dipole correction. Its k-mesh is 2×2 shifted for structures and 3×3 shifted for energies, which are extrapolated from a Gaussian smearing of 0.2 eV. Each energy had a search for lower electronic states. rev-vdW-DF2's also tested for a magnet, and the other methods have spin only where it found one. Free molecules and solids were relaxed in rev-vdW-DF2 too, in cells and meshes of their own, and each method has one cutoff for them and the slab. Atoms count as bonded within 1.22 times the sum of their covalent radii plus 0.1 Å, and hollows of different stacking aren't told apart. Wavenumbers are with the slab held still, so by the reduced mass the stretch of a bond to one of its atoms is too low, by up to about half where that atom is much the lighter.", "search": "The learned potential PET-MAD relaxed 32 starts, which were made by docking it at random sites. It then tried 16 changes to the lowest. Another learned potential relaxed 96 more starts. DFT relaxed 4 of the proposed structures.", "known_errors": ["Against 9 binding energies of H, O and small molecules on Ru, Rh and Ir, derived from measurements, the mean absolute error was 0.33 eV (29% of the mean size) in rev-vdW-DF2, 0.49 (43%) in r²SCAN+rVV10, 0.33 (29%) in optB88-vdW and 0.29 (25%) in RPBE. In rev-vdW-DF2, all of them were too strong. RPBE's error is mostly that of NH₃ and two alkanes, which it binds too weakly or not at all. In rev-vdW-DF2, 7 differences between them of over 0.2 eV (0.61 on average) were 25% off, and 100% had the right sign. So rev-vdW-DF2 missed our pass mark (0.2 eV and 25%, with differences under 50% off and 85% right in sign). Trends between faces are barely tested. No measured case had a halogen, a precursor or a large ligand, or was on Mo or a compound.", "A random 75 early fragments were searched again, about three times as hard and from another seed. In rev-vdW-DF2 that found a state over 0.1 eV lower (3% of a mean formation energy) in 6 of them, by at most 0.8 eV. The larger ones among them had had about 50 to 65 starts on PET-MAD, where later ones have 112."], "adsorption_energy_eV": {"reaction": "BH3(g) → BH3*", "rev-vdW-DF2": -2.84, "r²SCAN+rVV10": -3.1, "optB88-vdW": -2.64, "RPBE": -2.29, "range": "0.81 eV, 30% of their mean size (0.46 eV without RPBE)", "signs": "agree"}, "desorption": {"about": "Whole, by detailed balance with an ideal gas, assuming that every collision sticks with no barrier, on 15 sites a nm². It may react sooner. The adsorbate's atoms vibrate harmonically on a rigid slab, with imaginary modes and those under 50 cm⁻¹ raised to that, which understates the entropy of what is loosely bound.", "°C": [200, 300, 400], "rev-vdW-DF2_zero_point_change_on_adsorbing_eV": 0.04, "free_energy_of_adsorption_at_10_Pa_eV": {"rev-vdW-DF2": [-1.67, -1.43, -1.18], "r²SCAN+rVV10": [-1.93, -1.69, -1.44], "optB88-vdW": [-1.47, -1.22, -0.98], "RPBE": [-1.13, -0.88, -0.63]}, "log10_rate_constant_per_s": {"rev-vdW-DF2": [-13.5, -8.2, -4.6], "r²SCAN+rVV10": [-16.3, -10.5, -6.5], "optB88-vdW": [-11.3, -6.4, -3.0], "RPBE": [-7.7, -3.4, -0.5], "range": [8.6, 7.1, 6.0], "range_without_RPBE": [5.0, 4.1, 3.5]}}, "in_rev-vdW-DF2": {"bonded": "B to 4 Mo; H to 1 Mo (×3)", "bonds_to_the_slab_Å": {"B1–Mo(s)": [2.33, 2.59, 2.6, 2.6], "H2–Mo(s)": [1.95], "H3–Mo(s)": [1.95], "H4–Mo(s)": [1.95]}, "own_bonds_Å": {"B1–H2": 1.31, "B1–H3": 1.31, "B1–H4": 1.31}, "bader_charge_e": -0.83, "bader_charges_e": {"B1": 0.77, "H2": -0.53, "H3": -0.53, "H4": -0.53}, "work_function_eV": {"clean": 4.27, "with_it": 4.31}, "d_band_centre_of_the_bonded_atoms_when_clean_eV": -0.14, "largest_move_of_a_slab_atom_Å": 0.1, "wavenumbers_cm-1": "283 287 417 453 739 744 1153 1154 1371 1705 1709 1781", "poses_and_their_eV_above_it_on_the_structures_mesh": [["B to 4 Mo; H to 1 Mo (×3)", 0.0], ["B to 4 Mo; H to 1 Mo (×3)", 0.2], ["B to 3 Mo; H to 1 Mo (×2)", 0.46]], "structure_Å": "B1 0.00 0.00 0.79; H2 -0.74 -0.86 1.45; H3 1.12 -0.21 1.44; H4 -0.37 1.07 1.44; Mo(s) 0.01 0.01 -1.54; Mo(s) -1.62 -1.87 0.03; Mo(s) -0.81 2.35 0.03; Mo(s) 2.44 -0.45 0.03"}, "run_times": ["a search for a fragment's poses with the learned potential PET-MAD (88 atoms): 84 s on 16 vCPUs (AMD EPYC).", "relaxations with a learned potential, and not DFT (88 atoms): 12 s on one shared H100.", "rev-vdW-DF2 relaxation of a slab, 5 runs (84 to 88 atoms): 71 to 282 s each on 16 vCPUs (AMD EPYC, Intel Xeon).", "rev-vdW-DF2 single point on a slab, with a search for lower electronic states, 3 runs (84 to 88 atoms): 55 to 929 s each on 16 vCPUs (AMD EPYC, Intel Xeon).", "r²SCAN+rVV10 single point on a slab, with a search for lower electronic states, 2 runs (84 to 88 atoms): 183 to 215 s each on 16 vCPUs (AMD EPYC).", "optB88-vdW single point on a slab, with a search for lower electronic states, 2 runs (84 to 88 atoms): 81 to 87 s each on 16 vCPUs (AMD EPYC, Intel Xeon).", "RPBE single point on a slab, with a search for lower electronic states, 2 runs (84 to 88 atoms): 95 to 168 s each on 16 vCPUs (Intel Xeon).", "rev-vdW-DF2 force constants of an adsorbate by finite differences in the DFT code (88 atoms): 497 s on 16 vCPUs (AMD EPYC)."]}